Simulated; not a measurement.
{"formula": "La4As2O4S5", "space_group": "P1", "property": "relaxed structure and formation energy", "method": {"name": "r²SCAN", "program": "dft", "known_error": "On compounds other than oxides and halides in our tests, it missed measured formation enthalpies by 0.06 eV per atom and volumes by 1.6% on average. Its competing phases and elements may have used any of our builds. Put on one zero, their energies agreed within 0.13 meV per atom in nine of ten, but about one magnetic run in fifty ended in another state."}, "notes": ["The hull is built from a list of measured and predicted phases of these elements, in the same method. Most of those were relaxed by a learned potential and then loosely by DFT, which in a few left the potential's cell as it was.", "A label such as La1 counts that element's sites, in the structure's order.", "Our list of phases has no other structure of this formula, so none was compared.", "The gap in r²SCAN is typically 20 to 30% too narrow, by our tests."], "caution": "Some of these results are doubtful; see the notes after them.", "values": {"formation_energy_eV_per_atom": -2.346, "energy_above_hull_meV_per_atom": 47, "cohesive_energy_eV_per_atom": 5.52, "band_gap_eV": 2.04, "gap_is_direct": false, "least_direct_gap_eV": 2.17, "density_g_per_cm3": 4.89, "volume_Å3_per_atom": 21.06, "magnetic_order": "none", "dimensions_of_bonding": 3, "is_polar": true, "nearest_neighbours_Å": {"As–S": 2.22, "La–O": 2.36}, "neighbours": {"La1": "4 O at 2.36 to 2.43 Å and 2 S at 3.14 and 3.21 Å [2 more S at 3.54 to 3.59 Å]", "La2 and La4": "4 O at 2.38 to 2.44 Å and 4 S at 3.01 to 3.49 Å [more S from 3.79 Å]", "La3": "4 O (1 at 2.40, 2 at 2.41 and 1 at 2.42 Å) and 3 S (1 at 3.20, 1 at 3.23 and 1 at 3.25 Å) [2 more S at 3.49 to 3.52 Å]", "As1 and As2": "3 S at 2.22 to 2.34 Å [distorted AsS₃ trigonal pyramid]", "O1, O2, O3 and O4": "4 La at 2.36 to 2.44 Å", "S1": "2 As at 2.27 and 2.34 Å (109° apart) and 1 La at 3.20 Å", "S2, S4 and S5": "1 As at 2.24 to 2.25 Å and 3 La at 3.05 to 3.40 Å", "S3": "1 As at 2.22 Å and 2 La at 3.01 and 3.21 Å"}, "shortest_distances_of_other_pairs_Å": {"La–La": 3.71}, "lowest_mixture_of_other_formulas": [{"formula": "LaAsOS2", "space_group": "P2_1/c", "share_of_atoms": 0.667, "formation_energy_eV_per_atom": -1.858, "structure_is_from": "our own calculations"}, {"formula": "La2O2S", "space_group": "P-3m1", "share_of_atoms": 0.333, "formation_energy_eV_per_atom": -3.46, "structure_is_from": "the Materials Project"}], "energy_above_that_mixture_meV_per_atom": 47}, "structure": {"cell": {"a": 4.19, "b": 8.306, "c": 9.572, "alpha": 100.17, "beta": 104.66, "gamma": 92.24}, "sites": [["La", "1a", 0, 0, 0], ["La", "1a", 0.0089, 0.4961, 0.9889], ["La", "1a", 0.3453, 0.1878, 0.7309], ["La", "1a", 0.3503, 0.6951, 0.7333], ["As", "1a", 0.6344, 0.9479, 0.3474], ["As", "1a", 0.9014, 0.3907, 0.369], ["O", "1a", 0.4285, 0.4695, 0.8575], ["O", "1a", 0.4327, 0.9724, 0.8719], ["O", "1a", 0.926, 0.2172, 0.8624], ["O", "1a", 0.9342, 0.7253, 0.8667], ["S", "1a", 0.086, 0.1383, 0.3808], ["S", "1a", 0.5248, 0.2996, 0.1539], ["S", "1a", 0.7236, 0.7532, 0.1745], ["S", "1a", 0.7192, 0.423, 0.5729], ["S", "1a", 0.781, 0.8895, 0.5735]], "relaxed_in": "r²SCAN", "before_relaxation": {"source": "a calculated one from the Materials Project", "space_group": "P1", "cell": {"a": 4.22, "b": 8.315, "c": 9.695, "alpha": 101.99, "beta": 102.11, "gamma": 91.93}, "sites": [["La", "1a", 0, 0, 0], ["La", "1a", 0.005, 0.4982, 0.9951], ["La", "1a", 0.3702, 0.1824, 0.7377], ["La", "1a", 0.3773, 0.6858, 0.7399], ["As", "1a", 0.6763, 0.9537, 0.3678], ["As", "1a", 0.946, 0.3855, 0.3685], ["O", "1a", 0.4413, 0.4658, 0.8645], ["O", "1a", 0.4427, 0.9701, 0.8719], ["O", "1a", 0.9406, 0.216, 0.8668], ["O", "1a", 0.9433, 0.7199, 0.8693], ["S", "1a", 0.14, 0.1261, 0.368], ["S", "1a", 0.5626, 0.3018, 0.1577], ["S", "1a", 0.6279, 0.7645, 0.1571], ["S", "1a", 0.7712, 0.4066, 0.5784], ["S", "1a", 0.8386, 0.8712, 0.5795]]}}, "notes_on_the_results": {"notes": ["DFT reaches this structure both by itself and after a learned potential has taken the relaxation's first steps. No distortion of lower symmetry was looked for, except any that an order of spins or orbitals brings, so the crystal may be unstable against one.", "The crystal's relaxation moved far from the starting structure.", "Through its 4 O and 2 S, La1 shares edges with 6 La, and corners with 4 La (La–O/S–La 118 to 126°) and 2 As. Through their 4 O and 4 S, La2 and La4 each share faces with 2 La, edges with 6 La, and corners with 2 La and 4 As. Through its 4 O and 3 S, La3 shares edges with 6 La and 1 As, and corners with 4 La and 2 As. Through its 3 S, As1 shares an edge with 1 La, and corners with 5 La and 1 As (As–S–As 109°). Through its 3 S, As2 shares corners with 7 La and 1 As (As–S–As 109°).", "The formation energy is relative to double hcp La, black As (not its usual form), O₂ molecules and orthorhombic S₈.", "No moments survive from a start with parallel spins.", "The band gap is indirect, from a point near k = (−0.49, 0.33, 0.57) to the zone-boundary point k = (0, 0.5, 0). The least direct gap lies at a point near k = (0.49, 0.08, −0.34). Here k is in the reciprocal axes of the conventional cell."]}, "run_times": {"relaxation_and_ground_state": ["The learned potential PET-MAD, first guess at the structure, which DFT may not use (15 atoms): 16 s on 4 vCPUs (Intel Xeon).", "r²SCAN single point, 2 runs (15 atoms, 30 k-points, spin-polarised): 35 to 36 s each on 4 vCPUs (AMD EPYC).", "r²SCAN single point (15 atoms, 144 k-points): 18 s on 16 vCPUs (AMD EPYC).", "r²SCAN relaxation, 3 runs (15 atoms): from 17 s (20 k-points, 8 steps) to 31 s (30 k-points, 12 steps) on 16 vCPUs (AMD EPYC), summing to 75 s.", "r²SCAN single point with band energies, 3 runs (15 atoms, 30 k-points): from 15 s (bands at 30 k-points) to 33 s (bands at 134 k-points) on 16 vCPUs (AMD EPYC), summing to 74 s.", "Together these used 50 vCPU-minutes."]}}